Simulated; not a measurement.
{"formula": "BaRh2Ge2", "space_group": "Fddd", "property": "orbital make-up of the electronic states", "method": {"name": "r²SCAN, with Löwdin's projections of the states", "program": "our DFT code", "known_error": "In our tests on 61 crystals, our DFT code and VASP agreed within 0.05 eV on a centre and 1 point on a share nine times in ten, but another choice of orbitals often changes a share by 10 to 60% of itself, and typically moves a centre by 0.1 eV, or by 0.3 for an early metal's d and 0.7 for a metal's p."}, "notes": ["Our DFT code projects the states on free atoms' orbitals, made orthogonal by Löwdin's method, and our own script averages over energy, so counts and shares are approximate.", "A shell's centre is the mean energy of the middle 80% of its filled states, over all its element's atoms, and its marks are the means around their 10% and 90% points. Its count includes its share of the bonds, so a formally empty shell has one too.", "Energies are from the Fermi level, and states are counted down to −12 eV, or −17 for Ba 5p, Ge 4s and Ge 4p. A shell may have gaps between its marks, so its centre is a mean and needn't be a level. Weight in a distant band can pull a mark far out, and the centre too.", "Densities of states are of both spins, and are converged to about 5%, except beside narrow peaks and in dips. Those at the Fermi level are averaged over about 0.1 eV, so beside a steep edge they take in its tail.", "The rest of the states lies in shells that aren't named, such as most elements' outer s, or in no orbital, as between the atoms. Most metals' empty p shells aren't projected on, so their neighbours' counts and shares take in part of that weight.", "The empty d shell of Ba is projected on for the shares, and not for the counts.", "The d shell of Ba is wide enough to take in part of the neighbours' states, so its weight at the Fermi level can be too high.", "These states are calculated without spin–orbit coupling, which would split Ba 5p."], "caution": "The crystal's structure or ground state is in some doubt; see the notes after the results.", "values": {"filled_shells": {"Ba 5p": {"electrons_per_atom": 6.0, "centre_eV": -13.82, "lower_mark_eV": -14.0, "upper_mark_eV": -13.2}, "Rh 4d": {"electrons_per_atom": 8.5, "centre_eV": -3.01, "lower_mark_eV": -4.8, "upper_mark_eV": -1.5}, "Ge 4s": {"electrons_per_atom": 1.5, "centre_eV": -9.21, "lower_mark_eV": -10.0, "upper_mark_eV": -5.2}, "Ge 4p": {"electrons_per_atom": 2.9, "centre_eV": -3.41, "lower_mark_eV": -5.4, "upper_mark_eV": -0.9}}, "states_at_the_fermi_level_per_eV_per_atom": 0.56, "mean_states_per_eV_per_atom_in_ranges_from_the_fermi_level": {"−1.5 to 0 eV": 0.37, "−0.3 to 0 eV": 0.45, "0 to 0.3 eV": 0.65, "0 to 1.5 eV": 0.61}, "shares_at_the_fermi_level_percent": {"Rh 4d": 46, "Ge 4p": 27, "Ba 5d": 15, "Ge 4s": 3, "the rest": 8}, "states_at_the_fermi_level_per_eV_per_atom_of_its_element": {"Ba 5d": 0.43, "Rh 4d": 0.65, "Ge 4s": 0.041, "Ge 4p": 0.38}}, "structure": {"origin_choice": 2, "cell": {"a": 6.578, "b": 10.754, "c": 12.347}, "sites": [["Ba", "8a", 0.125, 0.125, 0.125], ["Rh", "16g", 0.125, 0.125, 0.5043], ["Ge", "16f", 0.125, 0.4459, 0.125]], "relaxed_in": "r²SCAN", "starting_structure": "a calculated one from the Alexandria database"}, "ground_state": {"method": "r²SCAN", "program": "our DFT code", "energy_above_hull_meV_per_atom": 51, "magnetic_order": "none"}, "notes_on_the_results": {"notes": ["Within 1.5 eV of the Fermi level the density of states, per eV and atom and averaged over about 0.1 eV, is highest (0.81) at +0.65 eV. It stays above half of that from −0.23 to +1.33 eV. Within 1.5 eV of the Fermi level it is lowest (0.24) at −1.00 eV.", "The remaining notes are on the crystal's structure and ground state.", "The crystal lies 51 meV per atom above another structure of this formula, one from the Materials Project in space group I4/mmm."]}, "run_times": {"this_property": ["Our DFT code, r²SCAN single point with density of states, 2 runs (10 atoms, 7×7×7 k-mesh, 13×13×13 k-mesh for the density of states): 27 to 67 s each on 16 vCPUs.", "Of these, the runs added for the analysis of the shells (methods run: r²SCAN) used 18 vCPU-minutes.", "Of these, the runs added for the analysis of the Fermi level (methods run: r²SCAN) used 7.2 vCPU-minutes.", "A calculation may also rest on runs that weren't added for it."]}}